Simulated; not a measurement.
{"formula": "AmSeS", "space_group": "P2_1/c", "property": "electric field gradients and quadrupole couplings", "method": {"name": "r²SCAN", "program": "dft", "known_error": "In our tests on 74 crystals, none a known magnet or with a U, 83 quadrupole couplings lay typically 10% from the measured ones, but small ones can be far off, and in four salts with nearly degenerate d orbitals Fe's Mössbauer splittings were mostly 1.6 to 3 times too large."}, "notes": ["The gradients are for atoms at rest. Vzz is the tensor's principal value of largest size. A coupling is the size of eQVzz/h, for the isotope's tabulated quadrupole moment Q (Stone, IAEA, INDC(NDS)-0833, 2021).", "Spin–orbit coupling is left out, which can move the gradients at and beside Am. In our tests it moved some heavy elements' by next to nothing, and Bi's in Bi₂Se₃ by over half.", "The gradients are those of the magnetic state, whose order, uneven filling of the orbitals or slight distortion can give a site a gradient or an asymmetry that the structure's symmetry forbids. Where it makes a site's atoms differ, the largest is given. An NQR line leaves out the hyperfine field of that order, which would split it.", "The remaining notes are on the crystal's structure and ground state.", "One compound that might be among its lowest competing phases, Am₁₀Se₁₉ (structure by analogy, space group P4_2/n, with 58 atoms in its primitive cell), went uncalculated, so the energy above the hull may be too low.", "Nearly all the compounds of Am from which the hull is built are copies of like elements' compounds, so a missing competing phase is likelier than usual.", "A partly filled 5f shell has several states in r²SCAN, and a calculation can end in one that is up to 0.1 eV per atom above the lowest, with another gap and another ranking of the magnetic orders. In our tests against measurement, r²SCAN bound trivalent americium too weakly, by about 0.8 eV for each Am atom, and tetravalent by 0.4. So it can make americium divalent where it really isn't.", "The ground state's moments on americium are the spins alone, without the orbital moments that spin–orbit coupling brings. In trivalent americium, the usual kind, the orbital moment cancels the spin, so americium may really have no moment.", "r²SCAN puts the filled 5f levels of americium too high and the empty ones too low, which can close a gap, and then makes its magnetic order unreliable.", "r²SCAN can give a metal moments that are too large, or that the real one lacks, and can choose the wrong order."], "caution": "Some of these results are doubtful; see the notes after them.", "values": {"sites": {"Am": {"Vzz_1e21_V_per_m2": null}, "Se": {"Vzz_1e21_V_per_m2": 32.7, "asymmetry": 0.82}, "S": {"Vzz_1e21_V_per_m2": -2.06, "asymmetry": 0.34, "Vzz_axis": "along a (towards a neighbouring Am)", "isotope": "33S", "quadrupole_coupling_size_MHz": 3.45, "highest_NQR_line_MHz": 1.76}}}, "structure": {"cell": {"a": 8.386, "b": 4.029, "c": 8.008, "beta": 90.06}, "sites": [["Am", "4e", 0.2024, 0.2405, 0.3727], ["Se", "4e", 0.4991, 0.7069, 0.3789], ["S", "4e", 0.1353, 0.7451, 0.1242]], "relaxed_in": "r²SCAN", "starting_structure": "a guess, made by putting other elements into another crystal's structure, with its cell estimated from like compounds, by learned potentials and a fit to DFT's volumes"}, "ground_state": {"method": "r²SCAN", "program": "dft", "energy_above_hull_meV_per_atom": 0, "magnetic_order": "ferromagnetic"}, "notes_on_the_results": {"notes": ["In 10²¹ V/m², Vzz comes out as +5.93 (asymmetry 0.46) at Am. That isn't given as a value, since the f shell may be partly filled, and this calculation can't be relied on for which of its orbitals are filled.", "By Löwdin's projections, S's p orbital along the axis of Vzz holds 1.55 electrons, and the two across it 1.51 each on average. These counts move charge from anions to cations, so they compare only between sites with like neighbours, and to about 0.03 electron. In our tests an imbalance of under 0.2 electron followed the gradient poorly.", "At Se, a coarser mesh of k-points may change the gradient by up to a quarter, or by 0.04 × 10²¹ V/m² where it is small.", "Where the asymmetry is near 1, Vzz's sign and axis say little."]}, "run_times": {"this_property": ["r²SCAN single point with electric field gradients, 2 runs (12 atoms, spin-polarised): 70 s (330 k-points) and 3.1 min (720 k-points) on 16 vCPUs (Intel Xeon).", "r²SCAN single point (12 atoms, 330 k-points, spin-polarised): 99 s on 16 vCPUs (Intel Xeon).", "Together these used 95 vCPU-minutes."]}}